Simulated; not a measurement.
{"material": "amorphous Si₃₀Te₇₀ oxide", "family": "optical oxide films and glasses", "design": {"base": "Te", "second": "Si", "second_percent": 30, "third": null, "third_percent": 0, "fourth": null, "fourth_percent": 0}, "nominal_atomic_percent": {"O": 66.67, "Si": 10.0, "Te": 23.33}, "method": "One cell of this glass, which learned potentials quenched from the melt and DFT then relaxed. One cell's values scatter about the glass's. Springs kept the hot anions from pairing. So fast a quench leaves more disorder than a real glass has, and the composition may really crystallise or unmix. VASP then calculated the cells in r²SCAN+rVV10 at one k-point, without spin. A cell counts as relaxed if no force is over 0.15 eV/Å. A learned potential proposes how the ions follow a strain or a field, and directions in which it slides are pinned. That can leave one cell's modulus a fifth too high. The moduli are Voigt's averages, an upper bound. Neighbours are counted within 1.32 times the cation's usual distance to its three nearest anions, and their means are over the cations. The mean bond length averages each kind of bond's median. The formation energy is from the elements' crystals and molecules, whose runs had their own cutoff and k-meshes, with no correction. The electrons' responses are plain r²SCAN's. The spectrum is of independent electrons on a finer mesh, with the empty bands raised by HSE06's shift. Tauc's line is fitted where α is 30,000 to 200,000 per cm, and no gap is given where it ends well below the cells' lowest transitions. The index is at 633 nm, from ε∞ in a finite field, with that spectrum's dispersion.", "check_against_measurements": {"summary": "Against measurements on dense films and bulk glasses of oxides and oxynitrides, this method's mean error, and its root-mean-square error in a change, were: density 1% low and 5% (45 cases); Young's modulus 18% low and 21% (29 cases); index 1% high and 3% (34 cases); dielectric constant κ 3% low and 37% (76 cases); Tauc gap 13% low and 23% (31 cases, and 1 with no value). Over amorphous materials of all sorts, they were 1% high and 2% for 50 bond lengths, and 1% high and 13% for 53 coordination numbers. No formation energy or thermal conductivity was compared.", "properties": {"density": {"bar": "met", "least_change_taken_as_resolved": "12%"}, "Young's modulus": {"bar": "missed, with an error in a change of 21% (23% among films), against a bar of 11% and 64% for predicting no change", "least_change_taken_as_resolved": "26%"}, "refractive index": {"bar": "missed, with an error in a change of 4.1% among films, against a bar of 3.5% and 19% for predicting no change", "least_change_taken_as_resolved": "7%"}, "dielectric constant κ": {"bar": "missed, with an error in a change of 37% (45% among films), against a bar of 15% and 90% for predicting no change", "least_change_taken_as_resolved": "57%"}, "Tauc gap": {"bar": "missed, with an error in a change of 23%, against a bar of 9% and 39% for predicting no change", "least_change_taken_as_resolved": "26%"}, "mean bond length": {"bar": "missed, with an error in a change of 2.7% among films, against a bar of 2% and 22% for predicting no change", "least_change_taken_as_resolved": "4%"}, "mean coordination number": {"bar": "missed, with an error in a change of 13% (15% among films), against a bar of 10% and 69% for predicting no change", "least_change_taken_as_resolved": "17%"}}}, "atoms_in_the_cell": {"O": 66, "Si": 10, "Te": 23}, "density_g_per_cm3": 4.756, "youngs_modulus_gpa": 53.21, "mean_coordination": 4.061, "mean_bond_length_angstrom": 1.873, "formation_energy_ev_per_atom": -1.638, "bulk_modulus_gpa": 32.189, "shear_modulus_gpa": 21.727, "failures": [], "structure_from_the_learned_potential": {"cubic_cell_side_angstrom": 11.265, "positions_angstrom": {"O": [[2.165, 6.377, 7.753], [3.79, 4.719, 6.505], [9.662, 0.206, 2.036], [11.254, 8.401, 5.401], [0.482, 4.005, 4.692], [1.854, 3.357, 9.371], [5.575, 9.092, 6.031], [3.517, 11.152, 5.767], [4.665, 7.912, 8.27], [2.498, 7.999, 9.825], [6.093, 4.768, 8.156], [9.184, 9.514, 9.506], [8.423, 4.738, 0.529], [5.939, 0.456, 7.302], [6.353, 8.356, 3.639], [2.842, 1.73, 7.529], [10.384, 0.599, 10.594], [8.399, 4.025, 9.175], [1.261, 10.952, 2.383], [6.963, 4.558, 2.922], [9.841, 10.045, 6.889], [0.433, 8.399, 8.165], [9.362, 6.785, 10.542], [4.369, 2.317, 5.422], [1.748, 1.698, 5.19], [8.333, 5.024, 6.698], [4.634, 9.937, 10.395], [2.126, 5.708, 2.193], [2.069, 6.14, 5.109], [1.236, 1.826, 0.68], [11.151, 1.857, 3.364], [9.617, 6.591, 1.815], [10.69, 6.068, 5.889], [6.237, 0.217, 1.636], [0.205, 4.006, 1.735], [2.677, 8.719, 6.287], [0.519, 6.147, 9.644], [2.887, 0.943, 9.988], [6.203, 10.973, 4.25], [4.169, 5.623, 9.812], [8.603, 0.697, 8.371], [7.08, 7.919, 10.309], [7.187, 10.667, 10.661], [6.762, 2.113, 3.885], [10.664, 3.439, 10.482], [6.039, 6.209, 5.349], [4.376, 3.018, 9.211], [8.48, 8.807, 1.046], [11.054, 1.864, 8.017], [4.866, 5.531, 1.555], [7.24, 2.67, 7.216], [4.527, 4.452, 3.825], [9.197, 4.789, 4.124], [3.464, 7.895, 1.018], [6.871, 9.505, 8.277], [8.952, 2.503, 5.003], [4.052, 9.446, 3.836], [0.264, 7.974, 0.529], [8.216, 2.235, 11.145], [8.365, 8.101, 5.596], [6.223, 4.022, 10.629], [2.361, 2.94, 3.051], [3.725, 0.366, 1.171], [10.533, 9.192, 2.844], [1.88, 8.166, 3.56], [5.197, 2.821, 1.807]], "Si": [[5.574, 9.524, 4.468], [3.138, 1.44, 5.99], [1.368, 7.281, 8.876], [7.823, 3.755, 10.701], [5.158, 4.406, 9.466], [7.556, 9.361, 9.763], [2.985, 2.227, 9.036], [5.42, 4.284, 2.436], [1.094, 2.663, 4.062], [7.567, 4.165, 7.802]], "Te": [[10.039, 8.105, 6.927], [5.06, 9.833, 7.726], [10.049, 4.2, 5.773], [5.298, 1.129, 3.063], [2.034, 0.126, 0.402], [5.275, 4.089, 5.551], [10.256, 9.436, 0.972], [7.485, 6.951, 4.4], [10.913, 11.141, 3.441], [2.38, 9.768, 4.751], [0.069, 3.552, 8.718], [3.632, 6.856, 2.52], [0.5, 6.874, 4.258], [3.401, 6.764, 6.388], [4.345, 7.615, 10.241], [5.487, 0.242, 11.068], [10.243, 10.991, 8.673], [10.91, 6.169, 0.301], [8.366, 3.172, 3.276], [7.638, 0.893, 6.683], [10.113, 2.024, 0.524], [8.009, 6.86, 0.692], [1.984, 3.794, 1.381]]}}, "structure_relaxed_by_dft": {"cubic_cell_side_angstrom": 11.425, "positions_angstrom": {"O": [[2.21, 6.503, 7.854], [3.803, 4.835, 6.549], [9.943, 0.165, 2.001], [11.364, 8.527, 5.488], [0.484, 4.032, 4.776], [1.794, 3.353, 9.438], [5.663, 9.256, 6.154], [3.588, 11.33, 5.837], [4.723, 8.077, 8.371], [2.542, 8.097, 9.922], [6.166, 4.812, 8.218], [9.285, 9.701, 9.647], [8.42, 4.91, 0.475], [6.077, 0.436, 7.366], [6.469, 8.438, 3.809], [2.891, 1.686, 7.664], [10.377, 0.618, 10.707], [8.473, 4.132, 9.287], [1.367, 11.157, 2.404], [7.069, 4.554, 3.081], [9.957, 10.144, 7.035], [0.439, 8.505, 8.264], [9.527, 6.888, 10.678], [4.421, 2.38, 5.582], [1.811, 1.75, 5.296], [8.429, 5.047, 6.752], [4.689, 10.136, 10.626], [2.189, 5.709, 2.24], [2.003, 6.252, 5.246], [1.222, 1.844, 0.69], [11.328, 1.842, 3.481], [9.811, 6.687, 1.767], [10.779, 6.177, 5.886], [6.304, 0.202, 1.671], [0.173, 4.039, 1.761], [2.711, 8.857, 6.364], [0.547, 6.261, 9.768], [2.966, 1.065, 10.191], [6.297, 11.082, 4.278], [4.288, 5.772, 9.897], [8.706, 0.684, 8.444], [7.24, 8.043, 10.482], [7.254, 10.809, 10.844], [6.891, 2.065, 3.946], [10.787, 3.442, 10.602], [6.087, 6.296, 5.478], [4.345, 3.168, 9.261], [8.763, 8.967, 0.961], [11.129, 1.892, 8.132], [4.975, 5.526, 1.642], [7.352, 2.685, 7.372], [4.604, 4.473, 3.918], [9.37, 4.809, 4.138], [3.531, 7.813, 0.97], [6.944, 9.645, 8.457], [9.031, 2.592, 5.108], [4.135, 9.547, 3.948], [0.289, 8.06, 0.459], [8.307, 2.373, 11.284], [8.42, 8.182, 5.811], [6.261, 4.062, 10.699], [2.334, 2.971, 3.096], [3.794, 0.458, 1.197], [10.814, 9.309, 2.792], [1.918, 8.293, 3.707], [5.341, 2.826, 1.905]], "Si": [[5.663, 9.644, 4.567], [3.192, 1.456, 6.104], [1.385, 7.392, 8.978], [7.875, 3.883, 10.812], [5.216, 4.495, 9.535], [7.659, 9.511, 9.945], [2.999, 2.284, 9.146], [5.532, 4.286, 2.549], [1.108, 2.682, 4.162], [7.662, 4.22, 7.886]], "Te": [[10.194, 8.228, 7.035], [5.181, 9.989, 7.839], [10.2, 4.305, 5.81], [5.43, 1.11, 3.121], [2.121, 0.201, 0.414], [5.295, 4.149, 5.664], [10.533, 9.574, 0.941], [7.563, 7.038, 4.597], [11.164, 11.285, 3.419], [2.466, 9.91, 4.832], [0.011, 3.568, 8.824], [3.703, 6.827, 2.493], [0.504, 7.04, 4.327], [3.387, 6.871, 6.446], [4.382, 7.732, 10.308], [5.572, 0.249, 11.253], [10.318, 11.144, 8.809], [11.08, 6.272, 0.245], [8.482, 3.195, 3.374], [7.755, 0.946, 6.765], [10.176, 2.055, 0.456], [8.195, 7.019, 0.69], [1.935, 3.787, 1.42]]}}, "run_times": ["melt and quench on the learned potential PET-MAD-S 1.6 (with VASP's single points, to correct its pressure), 6 runs (99 to 102 atoms): 5,540 to 8,357 s each on 4 vCPUs (AMD EPYC).", "r²SCAN+rVV10 relaxation in VASP, 6 runs (99 to 102 atoms): 455 to 851 s each on 16 vCPUs (AMD EPYC).", "r²SCAN response to a field in VASP, 4 runs (99 to 102 atoms): 1,067 to 2,328 s each on 16 vCPUs (AMD EPYC, Intel Xeon).", "r²SCAN+rVV10 force constants in VASP, 4 runs (99 to 102 atoms): 450 to 661 s each on 16 vCPUs (AMD EPYC, Intel Xeon).", "r²SCAN+rVV10 elastic constants in VASP, 6 runs (99 to 102 atoms): 787 to 1,238 s each on 16 vCPUs (AMD EPYC, Intel Xeon).", "HSE06 levels in VASP, 4 runs (99 to 102 atoms): 152 to 298 s each on 16 vCPUs (AMD EPYC).", "r²SCAN optical spectrum in VASP, 4 runs (99 to 102 atoms): 433 to 935 s each on 16 vCPUs (AMD EPYC, Intel Xeon).", "r²SCAN response to a field in VASP (again, by damped steps, as the Born charges had missed their sum rule) (99 atoms): 2,824 s on 16 vCPUs (AMD EPYC)."]}